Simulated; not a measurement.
{"formula": "La4Ni3O10", "space_group": "I4/mmm", "property": "a calculation that gave no result", "of": {"calculation": "a core-hole calculation", "settings": {"element": "La", "functional": "r2scan+u"}}, "method": {"name": "a core-hole calculation in r²SCAN+U, for the crystal as relaxed in r²SCAN+U (U = 2.4 eV on Ni)", "program": "dft"}, "notes": ["The remaining notes are on the crystal's structure and ground state.", "A measured crystal that otherwise matches it is reported with a distortion to a lower symmetry, which the calculated one lacks.", "A real form can lie above another if it is made at high pressure or temperature. DFT can also misrank two forms, as r²SCAN puts rutile above anatase, and hcp Co above bcc.", "r²SCAN+U can choose the wrong magnetic order, or give one to a crystal that really has none."], "caution": "The crystal's structure or ground state is in some doubt; see the notes after the results.", "structure": {"cell": {"a": 3.846, "c": 27.94}, "sites": [["La", "4e", 0, 0, 0.3017], ["La", "4e", 0, 0, 0.433], ["Ni", "2a", 0, 0, 0], ["Ni", "4e", 0, 0, 0.1397], ["O", "4c", 0, 0.5, 0], ["O", "4e", 0, 0, 0.0682], ["O", "4e", 0, 0, 0.2165], ["O", "8g", 0, 0.5, 0.1392]], "relaxed_in": "r²SCAN+U (U = 2.4 eV on Ni)", "starting_structure": "a calculated one from the Materials Project"}, "ground_state": {"method": "r²SCAN+U", "program": "dft", "energy_above_hull_meV_per_atom": 12, "magnetic_order": "ferromagnetic", "kind_of_order_is_decided_in_this_method": false}, "notes_on_the_results": {"notes": ["The electrons did not reach self-consistency.", "The remaining notes are on the crystal's structure and ground state.", "The crystal lies 12 meV per atom above another structure of this formula, a measured one (COD 1521522) in space group Cmce.", "The magnetic order is undecided, since the lowest states are too close to rank with confidence.", "The Ni ions lie on a symmetry axis and, by a rough count from the net moment, may have their d level partly filled, and no run started from a Jahn–Teller distortion that alternates from ion to ion. So r²SCAN+U could have missed a gap that needs such a distortion, or an order of the orbitals or charges.", "The crystal comes out as a metal with its U, which suits insulators: a U favours moments, and an order of charges or orbitals that would open a gap can be missed."]}, "run_times": {"this_calculation": ["r²SCAN+U single point (17 atoms, 200 k-points, spin-polarised): 25 s on 4 vCPUs (AMD EPYC).", "r²SCAN+U ΔSCF core-level binding energy from a ground state and a core-hole run (136 atoms, 25 k-points, spin-polarised): 97 min on 16 vCPUs (Intel Xeon).", "r²SCAN+U ΔSCF core-level binding energy from a ground state and a core-hole run, with its SCF unconverged (136 atoms, 25 k-points, spin-polarised): 89 min on 16 vCPUs (Intel Xeon).", "Together these used 50 vCPU-hours."]}}